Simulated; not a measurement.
{"formula": "RbNa2PO4", "space_group": "I-42m", "property": "orbital make-up of the electronic states", "method": {"name": "r²SCAN, with Löwdin's projections of the states", "program": "our DFT code", "known_error": "In our tests on 61 crystals, our DFT code and VASP agreed within 0.05 eV on a centre and 1 point on a share nine times in ten, but another choice of orbitals often changes a share by 10 to 60% of itself, and typically moves a centre by 0.1 eV, or by 0.3 for an early metal's d and 0.7 for a metal's p."}, "notes": ["Our DFT code projects the states on free atoms' orbitals, made orthogonal by Löwdin's method, and our own script averages over energy, so counts and shares are approximate.", "A shell's centre is the mean energy of the middle 80% of its filled states, over all its element's atoms, and its marks are the means around their 10% and 90% points. Its count includes its share of the bonds, so a formally empty shell has one too.", "What a shell has below the lowest energy that is counted, as in the 2s bands of N, O and F, is left out, so its count can be short.", "Energies are from the valence-band top, and states are counted down to −12 eV, or −17 for Rb 4p. A shell may have gaps between its marks, so its centre is a mean and needn't be a level. Weight in a distant band can pull a mark far out, and the centre too.", "The shares of the highest filled and the lowest empty state are means over any states that are degenerate with them. Those within 0.3 eV can differ, since a flatter band nearby can outweigh that state.", "These states are calculated without spin–orbit coupling, which would split Rb 4p.", "The remaining notes are on the crystal's structure and ground state.", "The gap in r²SCAN is typically 20 to 30% too narrow, by our tests."], "caution": "Some of these results are doubtful; see the notes after them.", "structure": {"cell": {"a": 5.64, "c": 7.307}, "sites": [["Rb", "2a", 0, 0, 0], ["Na", "4d", 0, 0.5, 0.25], ["P", "2b", 0, 0, 0.5], ["O", "8i", 0.1594, 0.1594, 0.3782]], "relaxed_in": "r²SCAN", "starting_structure": "a calculated one, made by putting other elements into a structure from the Materials Project or the Crystallography Open Database and relaxing it with the learned potential PET-OMat"}, "values": {"filled_shells": {"Rb 4p": {"electrons_per_atom": 5.9, "centre_eV": -9.02, "lower_mark_eV": -9.1, "upper_mark_eV": -8.7}, "P 3p": {"electrons_per_atom": 1.1, "centre_eV": -4.28, "lower_mark_eV": -4.5, "upper_mark_eV": -3.1}, "O 2p": {"electrons_per_atom": 5.2, "centre_eV": -2.0, "lower_mark_eV": -4.9, "upper_mark_eV": -0.1}}, "shares_within_0.3_eV_of_the_valence_band_top_percent": {"O 2p": 98, "the rest": 2}, "shares_within_0.3_eV_of_the_conduction_band_bottom_percent": {"O 2p": 2, "the rest": 98}, "shares_of_the_highest_filled_state_percent": {"O 2p": 98, "the rest": 2}, "shares_of_the_lowest_empty_state_percent": {"the rest": 100}}, "ground_state": {"method": "r²SCAN", "program": "our DFT code", "energy_above_hull_meV_per_atom": 2, "magnetic_order": "none"}, "notes_on_the_results": {"notes": ["The highest energy at which Rb 4p holds most of the states is −8.86 eV, and the next band begins 2.00 eV above that.", "The rest of the states lies in shells that aren't named, such as most elements' outer s, or in no orbital, as between the atoms. At the conduction-band bottom it is so large that the named shells are a poor description. Most metals' empty p shells aren't projected on, so their neighbours' counts and shares take in part of that weight."]}, "run_times": {"this_property": ["Our DFT code, r²SCAN single point with density of states (8 atoms, 7×7×7 k-mesh, 14×14×14 k-mesh for the density of states): 18 s on 16 vCPUs (Intel Xeon)."]}}